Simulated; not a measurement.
{"formula": "RbK2Mg2F7", "space_group": "I4/mmm", "property": "spin–orbit splittings at the band edges", "method": {"name": "r²SCAN with spin–orbit coupling", "program": "dft", "known_error": "In our tests on 11 semiconductors with no atom heavier than tellurium, r²SCAN's split-off energies were typically 5% under the measured ones (in Carrier and Wei, arXiv:cond-mat/0403409), while its gaps are usually too narrow, and its spin splittings have had only one test against measurement (Sakano et al., arXiv:1205.3005)."}, "notes": ["The bands, and so the gap, were made self-consistent with spin–orbit coupling, with no atom moved.", "The crystal has an inversion, which with time reversal keeps every level twofold, so no band's spins are split.", "Coordinates of k are in the reciprocal axes of the conventional cell.", "The remaining notes are on the crystal's structure and ground state.", "The gap of a halide in r²SCAN is typically 25 to 35% too narrow, by our tests."], "values": {"r²SCAN_gap_without_the_coupling_eV": 7.66, "r²SCAN_gap_with_the_coupling_eV": 7.66, "valence_top_at": "zone-boundary point k = (0.5, 0.5, 0)", "conduction_bottom_at": "Γ", "valence_spin_splitting_meV": 0, "valence_spin_splitting_coefficient_α_eV_Å": 0, "conduction_spin_splitting_meV": 0, "conduction_spin_splitting_coefficient_α_eV_Å": 0}, "structure": {"cell": {"a": 4.008, "c": 21.231}, "sites": [["Rb", "2a", 0, 0, 0], ["K", "4e", 0, 0, 0.1866], ["Mg", "4e", 0, 0, 0.4033], ["F", "2b", 0, 0, 0.5], ["F", "4e", 0, 0, 0.3099], ["F", "8g", 0, 0.5, 0.0969]], "relaxed_in": "r²SCAN", "starting_structure": "a calculated one, made by putting other elements into a structure from the Materials Project or the Crystallography Open Database and relaxing it with the learned potential PET-OMat"}, "ground_state": {"method": "r²SCAN", "program": "dft", "energy_above_hull_meV_per_atom": 8, "magnetic_order": "none"}, "notes_on_the_results": {"notes": ["Without the coupling, neither edge is a threefold level that lies clear of the other bands, so no split-off energy is given."]}, "run_times": {"this_property": ["r²SCAN+SOC single point with band energies (12 atoms, 64 k-points, with a search for the band edges over many further k-points): 7 s on 16 vCPUs (AMD EPYC)."]}}